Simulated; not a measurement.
{"formula": "MnSi4P4", "space_group": "P1", "property": "surface energy and work function", "of": {"face": "(0 0 1)", "terminations": ["Si, with P at 0.74 Å, Si at 1.48 Å and P at 1.89 Å beneath it as cut", "P, with Si at 0.54 Å, P at 1.09 Å and Mn at 1.76 Å beneath it as cut"]}, "method": {"name": "r²SCAN on a slab", "program": "dft", "known_error": "In our r²SCAN tests on four faces of Fe and Ni, work functions were 0.25 to 1.0 eV too low, and Fe's mean surface energy matched measurement; other magnets' are untested."}, "notes": ["The slab was started in the crystal's magnetic order, and no other was tried at the face.", "The surface stress is rough: in our test on one face of a metal, it went from 0.8 to 1.9 N/m with the mesh and the thickness.", "The moments are sizes, for each element's outermost atoms, however deep those lie. Each is within a sphere whose radius is about 0.4 of its atom's shortest bond, so a change in that bond at the face changes the value by that alone.", "The cut breaks 15.4 Si–P (2.22 to 2.32 Å) bonds per nm², for the two new faces together.", "The slab's two sides differ, so its energy and stress are their means, and any pair of numbers is in the order of the terminations.", "The slab is bare and stoichiometric. A learned potential (PET-OMat) chose its cut and starting positions, from which r²SCAN relaxed it, with its middle held. A reconstruction may have been missed, and no other thickness was tried.", "The remaining notes are on the crystal's structure and ground state.", "r²SCAN can give a metal moments that are too large, or that the real one lacks, and can choose the wrong order."], "caution": "Some of these results are doubtful; see the notes after them.", "values": {"mean_surface_energy_J_per_m2": 1.22, "work_function_eV": [4.83, 5.11], "mean_tensile_surface_stress_averaged_over_directions_N_per_m": 1.3, "outer_atoms_move_out_from_slab_middle_A": [{"Si": -0.59}, {"P": 0.12}], "moment_within_spheres_of_topmost_atoms_μB": [{"Mn": 1.23}, {"Mn": 2.1}], "their_moment_within_spheres_in_the_crystal_μB": [{"Mn": 1.34}, {"Mn": 1.34}]}, "structure": {"cell": {"a": 4.923, "b": 5.604, "c": 6.11, "alpha": 85.63, "beta": 68.17, "gamma": 70.49}, "sites": [["Mn", "1a", 0, 0, 0], ["Si", "1a", 0.2377, 0.3352, 0.4303], ["Si", "1a", 0.3497, 0.593, 0.8815], ["Si", "1a", 0.6796, 0.7691, 0.2158], ["Si", "1a", 0.8438, 0.966, 0.6919], ["P", "1a", 0.1593, 0.0081, 0.3102], ["P", "1a", 0.3332, 0.2175, 0.7633], ["P", "1a", 0.6282, 0.3987, 0.1169], ["P", "1a", 0.7643, 0.6363, 0.561]], "relaxed_in": "r²SCAN", "starting_structure": "a calculated one from the Alexandria database", "slab": {"atoms": 18, "thickness_A": 11.3, "surface_cell": {"a": 4.92, "b": 5.6, "gamma": 70.5}}}, "ground_state": {"method": "r²SCAN", "program": "dft", "energy_above_hull_meV_per_atom": 33, "magnetic_order": "ferromagnetic"}, "notes_on_the_results": {"notes": ["Relaxing forms new Si–Si bonds of 2.36 Å.", "It moves Si atoms by up to 1.1 Å, so the values are of a face that has rearranged, and may no longer end as it was cut."]}, "run_times": {"this_property": ["The learned potential PET-OMat, first guess at the structure, which DFT may not use (9 atoms): 10 s on 4 vCPUs (Intel Xeon).", "The learned potential PET-OMat, screening and relaxations of candidate slabs, 3 runs (at most 96 atoms): from 59 s (1 face) to 5.0 min (16 faces) on 16 vCPUs, summing to 7.0 min.", "r²SCAN relaxation in a fixed cell, 3 runs (spin-polarised, cell with vacuum): from 48 s (18 atoms, 56 k-points, 7 steps) to 2.3 min (18 atoms, 48 k-points, 15 steps) on 16 vCPUs, summing to 4.8 min.", "r²SCAN single point, 6 runs (spin-polarised): from 34 s (18 atoms, 99 k-points, cell with vacuum) to 3.0 min (36 atoms, 63 k-points, cell with vacuum) on 16 vCPUs (AMD EPYC), summing to 7.8 min.", "Together these used 5.2 vCPU-hours.", "These runs were for 3 cuts of its faces together."]}}